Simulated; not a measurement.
{"formula": "C7H11CuI2N2", "space_group": "C2/m", "property": "electric field gradients and quadrupole couplings", "method": {"name": "r²SCAN+rVV10", "program": "dft", "known_error": "In our tests on 74 crystals, 83 quadrupole couplings of various elements lay typically 10% from the measured ones, and within 25% four times in five, though small ones can be far off."}, "notes": ["The gradients are for atoms at rest. Vzz is the tensor's principal value of largest size. A coupling is the size of eQVzz/h, for the isotope's tabulated quadrupole moment Q (Stone, IAEA, INDC(NDS)-0833, 2021). A site's number counts its element's sites in the structure's order.", "Spin–orbit coupling is left out, which can move the gradients at and beside I. In our tests it moved some heavy elements' by next to nothing, and Bi's in Bi₂Se₃ by over half.", "Our tests had no ²H, and no ¹⁴N in a molecule. Where water or a CH₃, NH₃ or NH₄ group turns, a measured coupling is an average, and can be far smaller.", "The remaining notes are on the crystal's structure and ground state.", "r²SCAN binds monovalent Cu in halides too weakly against divalent Cu and the metal, by 0.3 to 0.5 eV for each Cu atom in our tests against measurement. So it makes the real CuCl, CuBr and CuI unstable, and halides with less Cu too stable.", "r²SCAN+rVV10 puts Cu's and Ag's filled d levels too high, so such a compound's gap is typically 0.6 to 1.1 eV too narrow, and can close."], "structure": {"cell": {"a": 19.377, "b": 6.445, "c": 8.738, "beta": 101.06}, "sites": [["N", "4i", 0.1794, 0, 0.8301], ["N", "4i", 0.26, 0, 0.0634], ["H", "4i", 0.0516, 0, 0.692], ["H", "4i", 0.1407, 0, 0.8952], ["H", "4i", 0.1978, 0, 0.4594], ["H", "4i", 0.2197, 0, 0.1225], ["H", "4i", 0.3108, 0, 0.1212], ["H", "4i", 0.355, 0, 0.8816], ["H", "4i", 0.3928, 0, 0.6369], ["H", "8j", 0.0707, 0.1363, 0.5286], ["H", "8j", 0.1653, 0.3643, 0.5116], ["Cu", "4g", 0, 0.2951, 0], ["C", "4i", 0.084, 0, 0.6028], ["C", "4i", 0.1605, 0, 0.6718], ["C", "4i", 0.2127, 0, 0.5855], ["C", "4i", 0.2473, 0, 0.9077], ["C", "4i", 0.2841, 0, 0.6597], ["C", "4i", 0.3008, 0, 0.8203], ["C", "4i", 0.3403, 0, 0.5647], ["I", "4i", 0.0869, 0, 0.1518], ["I", "4i", 0.4488, 0, 0.2099]], "relaxed_in": "r²SCAN+rVV10", "starting_structure": "a measured one from the Crystallography Open Database"}, "values": {"sites": {"N1": {"Vzz_1e21_V_per_m2": -4.94, "asymmetry": 0.4, "isotope": "14N", "quadrupole_coupling_size_MHz": 2.44, "highest_NQR_line_MHz": 2.08}, "N2": {"Vzz_1e21_V_per_m2": -8.16, "asymmetry": 0.31, "isotope": "14N", "quadrupole_coupling_size_MHz": 4.04, "highest_NQR_line_MHz": 3.34}, "H1": {"Vzz_1e21_V_per_m2": 2.73, "asymmetry": 0.07, "isotope": "2H", "quadrupole_coupling_size_MHz": 0.189, "highest_NQR_line_MHz": 0.145}, "H2": {"Vzz_1e21_V_per_m2": 3.01, "asymmetry": 0.19, "isotope": "2H", "quadrupole_coupling_size_MHz": 0.208, "highest_NQR_line_MHz": 0.166}, "H3": {"Vzz_1e21_V_per_m2": 2.81, "asymmetry": 0.08, "isotope": "2H", "quadrupole_coupling_size_MHz": 0.194, "highest_NQR_line_MHz": 0.15}, "H4": {"Vzz_1e21_V_per_m2": 3.38, "asymmetry": 0.2, "isotope": "2H", "quadrupole_coupling_size_MHz": 0.233, "highest_NQR_line_MHz": 0.187}, "H5": {"Vzz_1e21_V_per_m2": 3.34, "asymmetry": 0.19, "isotope": "2H", "quadrupole_coupling_size_MHz": 0.231, "highest_NQR_line_MHz": 0.184}, "H6": {"Vzz_1e21_V_per_m2": 2.79, "asymmetry": 0.1, "isotope": "2H", "quadrupole_coupling_size_MHz": 0.193, "highest_NQR_line_MHz": 0.149}, "H7": {"Vzz_1e21_V_per_m2": 2.74, "asymmetry": 0.05, "isotope": "2H", "quadrupole_coupling_size_MHz": 0.19, "highest_NQR_line_MHz": 0.144}, "H8": {"Vzz_1e21_V_per_m2": 2.75, "asymmetry": 0.05, "isotope": "2H", "quadrupole_coupling_size_MHz": 0.19, "highest_NQR_line_MHz": 0.145}, "H9": {"Vzz_1e21_V_per_m2": 2.79, "asymmetry": 0.03, "isotope": "2H", "quadrupole_coupling_size_MHz": 0.193, "highest_NQR_line_MHz": 0.146}, "Cu": {"Vzz_1e21_V_per_m2": 1.44, "asymmetry": 0.25, "Vzz_axis": "at 85° to its shortest bond (to I)", "isotope": "63Cu", "quadrupole_coupling_size_MHz": 7.67, "highest_NQR_line_MHz": 3.88}, "C1": {"Vzz_1e21_V_per_m2": 1.34, "asymmetry": 0.3}, "C2": {"Vzz_1e21_V_per_m2": -3.5, "asymmetry": 0.6}, "C3": {"Vzz_1e21_V_per_m2": 1.55, "asymmetry": 0.07}, "C4": {"Vzz_1e21_V_per_m2": -2.82, "asymmetry": 0.64}, "C5": {"Vzz_1e21_V_per_m2": 4.32, "asymmetry": 0.11}, "C6": {"Vzz_1e21_V_per_m2": 1.58, "asymmetry": 0.76}, "C7": {"Vzz_1e21_V_per_m2": 0.99, "asymmetry": 0.61}, "I1": {"Vzz_1e21_V_per_m2": -14.2, "asymmetry": 0.34, "isotope": "127I", "quadrupole_coupling_size_MHz": 235, "highest_NQR_line_MHz": 69.1}, "I2": {"Vzz_1e21_V_per_m2": 29.1, "asymmetry": 0.26, "isotope": "127I", "quadrupole_coupling_size_MHz": 483, "highest_NQR_line_MHz": 143}}}, "ground_state": {"method": "r²SCAN+rVV10", "program": "dft", "energy_above_hull_meV_per_atom": 127, "magnetic_order": "none"}, "notes_on_the_results": {"notes": ["By Löwdin's projections, Cu's d orbitals hold 9.91 electrons, and dxy + dx²−y² − (dxz + dyz)/2 − dz² is −0.02, with z along the axis of Vzz. These counts move charge from anions to cations, so they compare only between sites with like neighbours, and to about 0.03 electron. A positive imbalance makes Vzz more positive, but uneven p orbitals, which aren't counted, often outweigh it.", "The remaining notes are on the crystal's structure and ground state.", "Its volume ends 8% smaller than in the measured structure from which it began. The calculation leaves out thermal and zero-point expansion."]}, "run_times": {"this_property": ["r²SCAN+rVV10 single point with electric field gradients (46 atoms, 80 k-points): 20 s on 16 vCPUs (AMD EPYC).", "r²SCAN+rVV10 single point (46 atoms, 80 k-points): 33 s on 16 vCPUs (AMD EPYC).", "Together these used 14 vCPU-minutes."]}}